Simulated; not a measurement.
{"formula": "CaSi2O5", "space_group": "C2/c", "property": "the elastic constants, and the bulk, shear and Young's moduli", "method": {"name": "small strains, starting from the crystal as relaxed in MS2", "program": "VASP 6.6.1", "run_in": "MS2", "as_run": ["VASP strained the relaxed crystal, in MS2."], "by_quantity": ["bulk modulus: MS2, Hill's mean"], "in_general": "The cell is strained slightly along each independent direction, its atoms are relaxed, and the elastic constants are read from the stresses, in the ground state's own method and magnetic order. The moduli are Hill's means for a dense polycrystal at 0 K. They say how a perfect crystal gives at first, and nothing of when it yields or breaks. Our DFT code, VASP or ABINIT gives the forces and stresses, and our own scripts fit the constants to them. Outside our DFT code they also relax the atoms, and they correct VASP's stress for its cutoff."}, "notes": ["VASP strained the relaxed crystal, in MS2."], "caution": "Some of these results are doubtful; see the notes after them.", "structure": {"cell": {"a": 6.358, "b": 8.39, "c": 6.558, "beta": 113.41}, "sites": [["Ca", "4e", 0, 0.3295, 0.25], ["Si", "4a", 0, 0, 0], ["Si", "4e", 0, 0.6867, 0.25], ["O", "4e", 0, 0.0602, 0.25], ["O", "8f", 0.0967, 0.1998, 0.6037], ["O", "8f", 0.1973, 0.4327, 0.9138]], "relaxed_in": "MS2", "starting_structure": "a guess that was made from an entry of the Crystallography Open Database, and that a learned potential may have relaxed"}, "values": {"bulk_modulus_in_GPa": 177, "shear_modulus_in_GPa": 72, "Young's_modulus_in_GPa": 189}, "notes_on_the_results": {"notes": ["Elastic constants in GPa (atoms relaxed under strains of about 1%, x along a and y in the plane of a and b): C₁₁ = 269, C₁₂ = 89.1, C₁₃ = 94.3, C₂₂ = 409, C₂₃ = 117, C₃₃ = 372, C₄₄ = 24.4, C₅₅ = 111, C₆₆ = 94.1, C₁₅ = 51.0, C₂₅ = 9.8, C₃₅ = −8.2, C₄₆ = 27.8.", "A polycrystal, by Hill's mean: bulk modulus 177 GPa, shear modulus 71.6 GPa, Young's modulus 189 GPa, Poisson's ratio 0.32. The crystal is so anisotropic that the mean is only a rough guide, since Reuss's and Voigt's bounds put the shear modulus between 47.4 and 95.9 GPa."]}, "run_times": {"this_calculation": ["The learned potential PET-OMat, finite-difference Hessian to precondition DFT's relaxation, 9 runs (16 atoms): 9 to 13 s each on 4 vCPUs (AMD EPYC), summing to 97 s.", "VASP, MS2 relaxation in a fixed cell for the elastic constants, 9 runs (16 atoms, 120 k-points): from 2.0 min (2 steps) to 6.0 min (3 steps) on 16 vCPUs, summing to 36 min.", "Together these used 9.7 vCPU-hours."]}}